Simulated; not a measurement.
{"formula": "La2ZrSe5", "space_group": "Pnma", "property": "electronic permittivity and Born charges", "method": {"name": "HSE06 perturbation theory, with the ions held, on the structure from r²SCAN+rVV10", "program": "dft", "known_error": "In our tests of HSE06 on 19 crystals without moments, the electronic permittivity was typically 2% from the measured one, and at worst 35% too low."}, "notes": ["The indices and the reflectance, at normal incidence, hold well below the gap and above the vibrations, and the polarisability is by Clausius and Mossotti's relation. A single permittivity is a mean over directions, and the single index and the reflectance follow from the mean electronic permittivity. The principal indices are listed lowest first, and the birefringence is their spread.", "Tensors have x along a and y in the plane of a and b, and a Born tensor is that of the atom at its site's listed position, with a row for each direction of the field. An element's sites are numbered in the structure's order.", "The structure's stability wasn't tested in HSE06."], "caution": "Some of these results are doubtful; see the notes after them.", "structure": {"cell": {"a": 11.999, "b": 8.558, "c": 7.734}, "sites": [["La", "8d", 0.1724, 0.0001, 0.0568], ["Zr", "4c", 0.0099, 0.25, 0.5756], ["Se", "4c", 0.0048, 0.25, 0.9445], ["Se", "4c", 0.1913, 0.25, 0.3572], ["Se", "4c", 0.2908, 0.25, 0.8388], ["Se", "8d", 0.0747, 0.5366, 0.6771]], "relaxed_in": "r²SCAN+rVV10", "starting_structure": "a calculated one from the Materials Project"}, "values": {"electronic_permittivity": 9.15, "refractive_index": 3.03, "principal_refractive_indices": [2.977, 2.994, 3.105], "birefringence": 0.127, "reflectance_below_the_gap": 0.253, "electronic_polarisability_Å3_per_formula_unit": 34.6, "electronic_permittivity_tensor": [[8.86, 0, 0], [0, 9.64, 0], [0, 0, 8.96]], "born_charges_e": [{"site": "La", "mean": 4.21, "tensor": [[4.36, 0.23, -0.06], [-0.05, 4.23, -0.29], [0.07, -0.31, 4.04]]}, {"site": "Zr", "mean": 4.5, "tensor": [[4.07, 0, -0.43], [0, 5.79, 0], [-0.69, 0, 3.65]]}, {"site": "Se1", "mean": -2.59, "tensor": [[-2.73, 0, -0.25], [0, -2.91, 0], [-0.4, 0, -2.12]]}, {"site": "Se2", "mean": -2.66, "tensor": [[-2.32, 0, 0.1], [0, -2.81, 0], [0.07, 0, -2.84]]}, {"site": "Se3", "mean": -2.66, "tensor": [[-2.8, 0, 0.35], [0, -2.86, 0], [-0.22, 0, -2.31]]}, {"site": "Se4", "mean": -2.51, "tensor": [[-2.47, 0, -0.19], [-0.07, -2.83, 0.41], [-0.05, 0.23, -2.23]]}]}, "ground_state": {"method": "r²SCAN+rVV10", "program": "dft", "energy_above_hull_meV_per_atom": 0, "magnetic_order": "none"}, "notes_on_the_results": {"notes": ["Those differ slightly, which adds to the error of any difference between the runs, and can by itself fail a check.", "The field's k-mesh was a little too coarse. So HSE06's response is corrected by two thirds of the change that r²SCAN shows from that mesh to a converged one, since HSE06's electronic permittivity changed by about that share in our tests. Uncorrected, the mean electronic permittivity is 9.10.", "Where the gap without exact exchange is narrow or closed, as it is here, HSE06's electronic permittivity can be far off.", "The remaining notes are on the crystal's structure and ground state.", "At its size, the gap in r²SCAN+rVV10 is typically 20 to 40% too narrow, by our tests, and can be under half the real one."]}, "run_times": {"this_property": ["HSE06 single point (32 atoms, 18 k-points): 3.9 min on 16 vCPUs (Intel Xeon).", "HSE06 DFPT permittivity and Born charges with their ground state (32 atoms, 18 k-points): 8.2 h on 32 vCPUs (Intel Xeon).", "r²SCAN DFPT permittivity and Born charges with their ground state (32 atoms, 18 k-points): 20 min on 16 vCPUs (Intel Xeon).", "r²SCAN DFPT permittivity and Born charges with their ground state (32 atoms, 36 k-points, further k-points of its own for the field's response): 2.2 min on 16 vCPUs (AMD EPYC).", "Together these used 270 vCPU-hours."]}}